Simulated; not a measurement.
{"title": "Oxidant's insertion, on hydroxylated α-Al₂O₃(0001), with 15.3 bridging OH per nm²: first AlMe₃ monomer binds at O–H and loses Me as CH₄; and in this step O₃ enters a C–H bond of the grafted group's Me", "sort": "oxidant's insertion", "process": "Steps of this sort occur in a co-reactant's half-cycle of atomic layer deposition. These molecules and this surface are one of many combinations that were calculated for comparison, and need not be a working process.", "equation": "O–AlMe₂* + O₃ → O–AlMe(CH₂–OOOH)*", "notation": "A star marks what is bound to the surface. The atoms before a grafted atom count the surface's hydrogens that its ligands have taken, and it may be bonded to more. Me is methyl.", "surface": "hydroxylated α-Al₂O₃(0001), with 15.3 bridging OH per nm², carrying the product of O–H* + AlMe₃ → O–AlMe₂* + CH₄. Its Al atom is bonded to one O and one OH of the face's own", "molecules": ["AlMe₃, trimethylaluminium (TMA)", "O₃, ozone"], "series": [{"series": "on several surfaces: first AlMe₃ monomer binds at X–H and loses Me as CH₄; and in this step O₃ enters a C–H bond of the grafted group's Me", "what_changes": "the surface", "here": "hydroxylated α-Al₂O₃(0001), with 15.3 bridging OH per nm²"}, {"series": "on hydroxylated α-Al₂O₃(0001), with 15.3 bridging OH per nm²: first AlL₃ binds at O–H and loses L as HL; and in this step O₃ enters a C–H bond of the grafted group's L", "what_changes": "the ligand L", "here": "Me"}, {"series": "on hydroxylated α-Al₂O₃(0001), with 15.3 bridging OH per nm²: first a precursor of Al binds at O–H and loses Me as CH₄; and in this step O₃ enters a C–H bond of the grafted group's Me", "what_changes": "the rest of the precursor", "here": "AlMe₃ monomer"}], "method": {"slab": "The slab was cut from the bulk crystal, with 4 Al–O₃–Al layers, of which the lowest is held. Each outer Al was replaced by three H. Its back is bare and relaxed. The cell has r²SCAN+rVV10's own lattice constants. For this record DFT relaxed all but the 35 held atoms of the slab's 162 (Al₅₀C₂H₂₆O₈₄), in a periodic cell of 12.58 by 12.58 Å at 120° (1.37 nm²) that is 25 Å high.", "dft": "Plane-wave PAW DFT in our DFT code, with a cutoff of 540 eV (around which the plane waves fade out), the Γ point alone, Gaussian smearing of 0.01 eV and a dipole correction. Each gas is one molecule in a box, at the same cutoff. Structures were converged on r²SCAN+rVV10's own forces, to 0.03 eV/Å unless a doubt says otherwise, by our optimiser, in which a learned potential only chooses the next point. Each energy is then a single point with a search for lower electronic states, magnetic ones included. The values in HSE06-D3(BJ), rev-vdW-DF2 and RPBE are such single points on r²SCAN+rVV10's structures, and not those methods' own minima or saddles. RPBE has no dispersion term, so can put a state that dispersion binds, as it does a large adsorbed molecule, far too high.", "search": "Paths were searched with the potential PET-MAD (PET-MAD-S 1.6, learned from r²SCAN without spin), with D3(BJ) added. From 6 choices of reacting atoms it relaxed 224 poses with the bonds half made, tried to climb from 35 of them to saddles, and drove the bonds from 20 other starts, and found 10 paths, repeats included. A second learned potential made 176 further searches for saddles and relaxed 200 poses of the adsorbed gas. 9 of the lowest paths were then tried in DFT. The record gives one that runs downhill from the gas if there is one, and otherwise the lowest, preferring those without side reactions. Each saddle has a negative curvature in DFT, and was followed down on both sides. A lower path, or another reaction altogether, may exist. Any barrier between the gas and the path's start wasn't searched for in DFT.", "zero_point_terms": "They are harmonic, from the vibrations of 8 atoms at and around the reacting bonds, with all the others held. Each is for r²SCAN+rVV10's own states, and needn't suit a method whose value is between others."}, "known_errors": ["This sort of step hasn't been checked against measurements. Where 17 of our saddles' energies from the gas were set against experiments, mostly for small molecules on silicon and metals, r²SCAN+rVV10 was off by 0.38 eV on average (70% of their mean size), and too low in 16. On the same structures the error was 0.30 eV (55%) in rev-vdW-DF2, 0.28 eV (51%) in RPBE.", "In 97 random steps of this kind, searched with one potential, a second search with twice the tries found a path more than 0.1 eV lower, or one with no barrier, in 16, where barriers averaged 0.9 eV. Three slower ones hadn't ended, and neither search can find a mechanism that wasn't among its routes.", "On our structures, mostly of non-metals, VASP's single points repeated 133 of r²SCAN+rVV10's barriers to 0.008 eV on average (1% of their mean size), and 159 reaction energies to 0.012 eV (1%). A finer k-mesh moved such values by under 0.01 eV on average (under 1%), and by 0.17 eV at most.", "Energies are electronic ones, extrapolated to no smearing, with no zero-point, thermal or entropy terms and no spin–orbit coupling. They hold for this slab and coverage, and the slab's size wasn't varied for this case."], "doubts": ["Ozone is partly a diradical, which one determinant describes poorly, so its barriers are less sure than the others'.", "Some of these results are doubtful; see the notes after them."], "reacting_bonds": {"site_and_mechanism": "at a CH₃ bonded to one Al", "bonds_to_form": ["C155–O163", "H157–O165"], "bonds_to_break": ["C155–H157"]}, "outcome": "Two saddles were found on the path.", "values": [{"quantity": "barrier", "definition": "The energy of saddle 1 less that of the adsorbed complex. It's the path's largest rise from a minimum to a later saddle. The path itself starts 0.56 eV above the latter, and no barrier between those two was calculated. In rev-vdW-DF2 and RPBE, another of the path's saddles or minima gives a larger value, which is the one given.", "eV": {"r²SCAN+rVV10": 0.95, "HSE06-D3(BJ)": 0.92, "rev-vdW-DF2": 1.05, "RPBE": 0.86}, "agreement": "The slab's 3 methods with dispersion span 0.13 eV, or 14% of r²SCAN+rVV10's value.", "zero_point_term_to_add_eV": {"r²SCAN+rVV10": -0.13}}, {"quantity": "saddle's energy from the gas", "definition": "The energy of saddle 1 less that of the reactants apart. It's negative where the saddle lies below the gas's level. In rev-vdW-DF2 and RPBE, another of the path's saddles or minima gives a larger value, which is the one given.", "eV": {"r²SCAN+rVV10": -0.07, "HSE06-D3(BJ)": 0.19, "rev-vdW-DF2": 0.23, "RPBE": 0.64}, "agreement": "The slab's 3 methods with dispersion disagree on the sign, and span 0.30 eV. RPBE, without dispersion, has the opposite sign to r²SCAN+rVV10.", "zero_point_term_to_add_eV": {"r²SCAN+rVV10": -0.13}}, {"quantity": "reverse barrier, with further reactions", "definition": "The energy of saddle 1 less that of the path's end. It's the largest such rise on the way back from the path's end. In rev-vdW-DF2 and RPBE, another of the path's saddles or minima gives a larger value, which is the one given. It isn't that of the equation as written, since other bonds have changed too (in the path's end, O163–O164 parted).", "eV": {"r²SCAN+rVV10": 2.47, "HSE06-D3(BJ)": 2.56, "rev-vdW-DF2": 2.59, "RPBE": 2.2}, "agreement": "The slab's 3 methods with dispersion span 0.12 eV, or 5% of r²SCAN+rVV10's value.", "zero_point_term_to_add_eV": {"r²SCAN+rVV10": -0.29}}, {"quantity": "adsorption energy, with the surface already a radical", "definition": "The energy of the adsorbed complex less that of the reactants apart. In that state the surface already has unpaired spins, so the gas isn't merely adsorbed. Only places near the reacting sites were searched.", "eV": {"r²SCAN+rVV10": -1.01, "HSE06-D3(BJ)": -0.73, "rev-vdW-DF2": -0.82, "RPBE": -0.22}, "agreement": "The slab's 3 methods with dispersion agree on the sign, and span 0.28 eV, or 28% of r²SCAN+rVV10's value. RPBE, without dispersion, has the same sign as r²SCAN+rVV10.", "zero_point_term_to_add_eV": {"r²SCAN+rVV10": 0.0}}, {"quantity": "reaction energy, with further reactions", "definition": "The energy of the path's end less that of the reactants apart. It's negative where the step releases energy. The product is the minimum in which this path ends, and may not be the lowest. It isn't that of the equation as written, since other bonds have changed too (in the path's end, O163–O164 parted).", "eV": {"r²SCAN+rVV10": -2.53, "HSE06-D3(BJ)": -2.37, "rev-vdW-DF2": -2.36, "RPBE": -1.56}, "agreement": "The slab's 3 methods with dispersion agree on the sign, and span 0.17 eV, or 7% of r²SCAN+rVV10's value. RPBE, without dispersion, has the same sign as r²SCAN+rVV10.", "zero_point_term_to_add_eV": {"r²SCAN+rVV10": 0.16}}, {"quantity": "reaction energy to the lowest product found", "definition": "The same equation's energy, to the lowest product of a separate search over sites and conformers, which a learned potential proposed and DFT relaxed. No path to that product was calculated. This case's series take this value. Its route or site, before it relaxed: at a CH₃ bonded to one Al. In it C155 is bonded to H157, H158, O163 and Al154; H156 is bonded to O165; O163 is bonded to C155 and O164; O165 is bonded to H156, O164 and Al154.", "eV": {"r²SCAN+rVV10": -2.61, "HSE06-D3(BJ)": -2.53, "rev-vdW-DF2": -2.36, "RPBE": -1.49}, "agreement": "The slab's 3 methods with dispersion agree on the sign, and span 0.25 eV, or 10% of r²SCAN+rVV10's value. RPBE, without dispersion, has the same sign as r²SCAN+rVV10."}], "rate_constants": {"about": "log₁₀ of rates in s⁻¹ over one saddle at one site, by harmonic transition-state theory. Each takes its method's energies, and r²SCAN+rVV10's quantum vibrations of the atoms that the zero-point terms cover, with those under 50 cm⁻¹ raised to that. The spread is that of the methods with dispersion. It isn't the whole error, since tunnelling, other paths, anharmonic motion and the other atoms' entropy are left out. None is given where a barrier is too low for the theory, or from a molecule that the method binds by under 3kT. They haven't been checked against measurements, and aren't rates of growth or etching.", "tables": [{"of": "From the gas over saddle 1. It's for a free site and an ideal gas at 1 Torr, and holds while adsorbed molecules mostly desorb again. None is given where they would mostly fill the site. In rev-vdW-DF2 another saddle or minimum gives a larger rise, so there the step is probably slower.", "rates": [{"celsius": 100, "log10_per_second": {"r²SCAN+rVV10": null, "HSE06-D3(BJ)": 0.8, "rev-vdW-DF2": null, "RPBE": -5.1}}, {"celsius": 200, "log10_per_second": {"r²SCAN+rVV10": null, "HSE06-D3(BJ)": 1.1, "rev-vdW-DF2": 1.5, "RPBE": -3.5}}, {"celsius": 300, "log10_per_second": {"r²SCAN+rVV10": 3.6, "HSE06-D3(BJ)": 1.3, "rev-vdW-DF2": 1.7, "RPBE": -2.5}, "spread_in_decades": 2.3}, {"celsius": 400, "log10_per_second": {"r²SCAN+rVV10": 3.5, "HSE06-D3(BJ)": 1.6, "rev-vdW-DF2": 1.9, "RPBE": -1.7}, "spread_in_decades": 1.9}]}, {"of": "From the adsorbed complex over saddle 1. The molecule can desorb instead, so this doesn't rank gases by how readily they react. In rev-vdW-DF2 another saddle or minimum gives a larger rise, so there the step is probably slower.", "rates": [{"celsius": 100, "log10_per_second": {"r²SCAN+rVV10": 1.3, "HSE06-D3(BJ)": 1.7, "rev-vdW-DF2": 1.1, "RPBE": 2.7}, "spread_in_decades": 0.6}, {"celsius": 200, "log10_per_second": {"r²SCAN+rVV10": 3.7, "HSE06-D3(BJ)": 4.0, "rev-vdW-DF2": 3.5, "RPBE": 4.8}, "spread_in_decades": 0.5}, {"celsius": 300, "log10_per_second": {"r²SCAN+rVV10": 5.2, "HSE06-D3(BJ)": 5.4, "rev-vdW-DF2": 5.1, "RPBE": 6.1}, "spread_in_decades": 0.3}, {"celsius": 400, "log10_per_second": {"r²SCAN+rVV10": 6.3, "HSE06-D3(BJ)": 6.5, "rev-vdW-DF2": 6.2, "RPBE": 7.1}, "spread_in_decades": 0.3}]}]}, "notes": ["rev-vdW-DF2's values are less sure, since the program warned of the adsorbed complex (unconfirmed state).", "RPBE's values are less sure, since the program warned of the adsorbed complex (unconfirmed state)."], "states": {"about": "All of these are r²SCAN+rVV10's, unless a key names another method. An atom's number is its place in the cell, and a bonded neighbour is any atom within about 1.3 times the sum of the covalent radii, which at a saddle can be a mere contact. Energies count from the surface before the step, with any arriving gas far away. An imaginary wavenumber is from DFT's curvature along a direction that the optimiser's model gave, so its size is a lower limit. Stiff vibrations are the harmonic ones above 1300 cm⁻¹, of the atoms around the reacting bonds alone. Atoms' moments are Hirshfeld's. A slab's gap and edges are those of the whole thin slab at its k-points, surface states and underside included, so they aren't the material's own. Where a molecule has no bound empty level, its LUMO is a state of its box. The dipole is the whole cell's, and is positive where its positive end is on top.", "in_order": [{"state": "the surface before the step", "is": "a minimum", "lengths_Å": {"C155–H157": 1.1}, "stiff_vibrations_per_cm": [1471, 1475, 2983, 3042, 3071], "bonded_neighbours_Å": {"C155": "H158 1.09, H157 1.10, H156 1.10, Al154 1.99", "H157": "C155 1.10"}, "bader_charges_e": {"C155": -0.7, "H157": -0.04}, "gap_eV": {"r²SCAN+rVV10": 5.01, "HSE06-D3(BJ)": 5.56}, "band_edges_from_the_vacuum_eV": {"r²SCAN+rVV10": {"highest_filled": -5.92, "lowest_empty": -0.91}, "HSE06-D3(BJ)": {"highest_filled": -6.51, "lowest_empty": -0.95}}, "dipole_e_Å": 0.41}, {"state": "the arriving gas", "is": "a molecule of O₃", "bonded_neighbours_Å": {"O163": "O164 1.27", "O165": "O164 1.27"}, "bader_charges_e": {"O163": -0.1, "O165": -0.1}, "moments_muB": {"molecule": 0.0, "O163": 0.34, "O165": -0.34}, "homo_lumo_gap_eV": {"r²SCAN+rVV10": 2.37, "HSE06-D3(BJ)": 4.42}}, {"state": "the adsorbed complex", "is": "a minimum off the path, the lowest that was found with the gas whole, which may lie at another site", "energy_eV": -1.01, "lengths_Å": {"O163–H147": 1.6, "O165–H146": 1.95}, "stiff_vibrations_per_cm": [1408, 1444, 3027, 3157, 3210], "bonded_neighbours_Å": {"H146": "O120 0.97", "H147": "O132 0.99", "O163": "O164 1.36", "O165": "O164 1.33"}, "bader_charges_e": {"H146": 0.61, "H147": 0.63, "O163": -0.49, "O165": -0.41, "sum over the atoms from the gas": -0.82}, "moments_muB": {"cell": 0.0, "C155": -0.39, "O164": 0.38, "C159": -0.3, "O165": 0.3}, "gap_eV": {"r²SCAN+rVV10": 0.76, "HSE06-D3(BJ)": 1.84}, "dipole_e_Å": 0.04, "other_bonds_since_the_reactants": "O121–Al154 formed"}, {"state": "the path's start", "is": "a minimum", "energy_eV": -0.45, "lengths_Å": {"C155–O163": 3.86, "H157–O165": 2.45, "C155–H157": 1.1}}, {"state": "saddle 1", "is": "a saddle", "energy_eV": -0.07, "lengths_Å": {"C155–O163": 3.47, "H157–O165": 1.18, "C155–H157": 1.38}, "angles_deg": {"H157–C155–O163": 37, "C155–H157–O165": 161}, "imaginary_wavenumber_per_cm": 944, "stiff_vibrations_per_cm": [1390, 1435, 3040, 3107], "bonded_neighbours_Å": {"C155": "H158 1.09, H156 1.09, H157 1.38, Al154 2.03", "H157": "O165 1.18, C155 1.38", "O163": "O164 1.27", "O165": "H157 1.18, O164 1.43"}, "bader_charges_e": {"C155": -0.71, "H157": 0.41, "O163": -0.21, "O165": -0.45, "sum over the atoms from the gas": -0.57}, "moments_muB": {"cell": 0.0, "O163": 0.49, "C155": -0.48, "O164": 0.33, "O165": -0.16}, "gap_eV": {"r²SCAN+rVV10": 1.77, "HSE06-D3(BJ)": 3.04}, "dipole_e_Å": 0.35}, {"state": "intermediate 1", "is": "a minimum", "energy_eV": -0.15, "lengths_Å": {"C155–O163": 3.43, "H157–O165": 1.01, "C155–H157": 1.89}}, {"state": "saddle 2", "is": "a saddle", "energy_eV": -0.11, "lengths_Å": {"C155–O163": 2.94, "H157–O165": 0.98, "C155–H157": 2.36}, "angles_deg": {"H157–C155–O163": 50, "C155–H157–O165": 149}, "imaginary_wavenumber_per_cm": 100, "stiff_vibrations_per_cm": [1314, 1417, 3018, 3106, 3486], "bonded_neighbours_Å": {"C155": "H158 1.09, H156 1.10, Al154 1.99", "H157": "O165 0.98", "O163": "O164 1.25", "O165": "H157 0.98, O164 1.55"}, "bader_charges_e": {"C155": -0.71, "H157": 0.58, "O163": -0.15, "O165": -0.62, "sum over the atoms from the gas": -0.66}, "moments_muB": {"cell": 0.0, "C155": -0.67, "O163": 0.52, "O164": 0.37}, "gap_eV": {"r²SCAN+rVV10": 1.31, "HSE06-D3(BJ)": 2.33}, "dipole_e_Å": 0.36}, {"state": "the path's end", "is": "a minimum", "energy_eV": -2.53, "lengths_Å": {"C155–O163": 1.37, "H157–O165": 1.0, "C155–H157": 3.77}, "stiff_vibrations_per_cm": [1504, 1593, 2932, 3020, 3107], "bonded_neighbours_Å": {"C155": "H158 1.10, H156 1.10, O163 1.37, Al154 2.05", "H157": "O165 1.00", "O163": "C155 1.37", "O165": "H157 1.00, O164 1.38"}, "bader_charges_e": {"C155": 0.02, "H157": 0.62, "O163": -0.76, "O165": -0.59, "sum over the atoms from the gas": -1.49}, "gap_eV": {"r²SCAN+rVV10": 3.44, "HSE06-D3(BJ)": 4.74}, "dipole_e_Å": 0.06, "other_bonds_since_the_reactants": "O163–O164 parted"}]}, "structures": {"about": "Positions in Å of the reacting groups and the atoms that hold them, with the vacuum along +z. The slab is periodic in its plane, so two bonded atoms may be printed a cell apart. The minima and saddles are r²SCAN+rVV10's.", "the path's start": "Al154 2.50 5.72 14.04; C155 3.90 6.46 15.28; H156 3.86 7.55 15.41; H157 4.88 6.17 14.89; H158 3.77 6.01 16.27; O163 5.82 3.11 15.42; O164 6.70 3.89 15.92; O165 6.98 4.95 15.26", "saddle 1": "Al154 2.47 5.68 14.02; C155 3.62 6.69 15.35; H156 3.97 7.73 15.25; H157 4.74 5.90 15.19; H158 3.40 6.52 16.40; O163 4.72 3.40 15.45; O164 5.44 4.21 16.12; O165 5.79 5.38 15.39", "saddle 2": "Al154 2.47 5.72 14.05; C155 3.63 6.74 15.31; H156 4.12 7.71 15.25; H157 5.93 6.32 15.00; H158 3.68 6.40 16.35; O163 5.14 4.21 15.49; O164 6.09 4.72 16.11; O165 6.75 5.86 15.30", "the path's end": "Al154 2.36 5.67 14.05; C155 3.51 6.83 15.29; H156 3.24 7.86 15.01; H157 7.05 7.45 14.18; H158 3.29 6.65 16.35; O163 4.78 6.49 14.94; O164 5.84 7.58 15.56; O165 7.08 7.16 15.13"}, "notes_on_the_results": {"doubts": ["The path's start lies 0.56 eV above the adsorbed complex. No path up to it was converged, so a higher saddle may lie there. Or a much easier way may start from that complex.", "In the adsorbed complex the surface's own atoms have moments of 1.0 μB in all, where they had almost none. So an electron has already passed, or a bond has opened, and any value that counts from that state isn't from the unreacted gas.", "By the path's end, O163–O164 parted too. The equation doesn't show that, and the energies include it.", "The program warned of the electronic state or energy of the adsorbed complex (changed order)."]}, "run_times": ["search for the lowest product with the learned potential PET-MAD and D3(BJ), 2 runs (165 to 167 atoms): 425 to 655 s each on 16 vCPUs (AMD EPYC, Intel Xeon).", "first guesses at the step's saddles with the learned potential PET-MAD and D3(BJ), 2 runs (165 to 167 atoms): 681 to 844 s each on 16 vCPUs (AMD EPYC).", "relaxations with a learned potential, and not DFT, 3 runs (162 to 165 atoms): 44 to 54 s each on one shared H100.", "checks of the proposed structures with the learned potential PET-MAD and D3(BJ), 3 runs (165 to 167 atoms): 32 to 291 s each on 8 vCPUs (AMD EPYC).", "r²SCAN+rVV10 relaxation in our DFT code, with the learned potential PET-MAD choosing the steps, 14 runs (154 to 165 atoms): 33 to 782 s each on 16 vCPUs (AMD EPYC).", "r²SCAN+rVV10 single point in our DFT code, with a search for lower electronic states, 19 runs (154 to 165 atoms): 41 to 384 s each on 16 vCPUs (AMD EPYC, Intel Xeon).", "r²SCAN+rVV10 relaxation of a molecule in our DFT code, with the learned potential PET-MAD choosing the steps, 3 runs (3 to 13 atoms): 18 to 55 s each on 8 vCPUs (AMD EPYC).", "r²SCAN+rVV10 single point of a molecule in our DFT code, with a search for lower electronic states, 3 runs (3 to 13 atoms): 31 to 55 s each on 8 vCPUs (AMD EPYC).", "search for the step's paths with the learned potential PET-MAD and D3(BJ) (165 atoms): 8,077 s on 16 vCPUs (AMD EPYC).", "searches for saddles and their ends with a learned potential, and not DFT, 3 runs (165 atoms): 32 to 503 s each on one shared H100.", "turning groups about their bonds, with no energies: 3 s on 4 vCPUs (AMD EPYC).", "r²SCAN+rVV10 search for saddles and their ends in our DFT code, with the learned potential PET-MAD choosing the steps (165 atoms): 7,255 s on 16 vCPUs (AMD EPYC).", "rev-vdW-DF2 single point in our DFT code, with a search for lower electronic states, 2 runs (162 to 165 atoms): 65 s each on 16 vCPUs (AMD EPYC, Intel Xeon).", "RPBE single point in our DFT code, with a search for lower electronic states, 2 runs (162 to 165 atoms): 47 to 48 s each on 16 vCPUs (AMD EPYC).", "HSE06-D3(BJ) single point in our DFT code, with a search for lower electronic states, 2 runs (162 to 165 atoms): 15 to 21 s each on one H200.", "ωB97M-V single point in our DFT code, with a search for lower electronic states (165 atoms): 31 s on one H200.", "rev-vdW-DF2 single point of a molecule in our DFT code, with a search for lower electronic states (3 atoms): 19 s on 8 vCPUs (AMD EPYC).", "RPBE single point of a molecule in our DFT code, with a search for lower electronic states (3 atoms): 10 s on 8 vCPUs (AMD EPYC).", "HSE06-D3(BJ) single point of a molecule in our DFT code, with a search for lower electronic states (3 atoms): 12 s on 8 vCPUs (AMD EPYC).", "rev-vdW-DF2 single points on 4 structures in our DFT code, with a search for lower electronic states (165 atoms): 729 s on 16 vCPUs (AMD EPYC).", "RPBE single points on 4 structures in our DFT code, with a search for lower electronic states (165 atoms): 471 s on 16 vCPUs (AMD EPYC).", "HSE06-D3(BJ) single points on 4 structures in our DFT code, with a search for lower electronic states (165 atoms): 53 s on one H200.", "r²SCAN+rVV10 force constants by finite differences in our DFT code, 5 runs (162 to 165 atoms): 347 to 2,026 s each on 16 vCPUs (AMD EPYC).", "r²SCAN+rVV10 force constants by finite differences in our DFT code (3 atoms): 103 s on 8 vCPUs (AMD EPYC)."]}